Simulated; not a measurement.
{"formula": "Sr2YAg5S6", "space_group": "C2/m", "property": "point defect", "of": {"defect": "Sr vacancy"}, "method": {"name": "r²SCAN supercell at one k-point, searched from several starting structures in PBEsol, corrected for its size, and set against HSE06's band edges", "program": "VASP 6.6.1, with our DFT code for the band edges and the permittivity, and pydefect 0.10.1 for the correction"}, "notes": ["Charges from +2 to −2 were calculated, in a supercell of 70 atoms whose images lie 11.2 Å apart. There, at one mean-value k-point, away from Γ, VASP relaxed 31 defect structures with PBEsol, and then, with r²SCAN, the best at each charge that the defect held. A relaxation stops, often at its first step in the second functional, once it is predicted to gain under 4 meV more in the first or 8 meV in the second, and that gain is counted. One that runs out of steps may have up to 50 meV left. The size correction (after Kumagai and Oba) uses a static permittivity of 13.9 to 15.1 by axis.", "The remaining notes are on the crystal's structure and ground state.", "r²SCAN puts Cu's and Ag's filled d levels too high, so such a compound's gap is typically 0.6 to 1.1 eV too narrow, and can close."], "caution": "Some of these results are doubtful; see the notes after them.", "structure": {"cell": {"a": 13.724, "b": 4.048, "c": 11.226, "beta": 96.6}, "sites": [["Ag", "2a", 0, 0, 0], ["Ag", "4i", 0.0122, 0, 0.2509], ["Ag", "4i", 0.3479, 0, 0.0415], ["Sr", "4i", 0.2568, 0, 0.6953], ["Y", "2d", 0, 0.5, 0.5], ["S", "4i", 0.1289, 0, 0.4504], ["S", "4i", 0.1579, 0, 0.1135], ["S", "4i", 0.3998, 0, 0.271]], "relaxed_in": "r²SCAN", "starting_structure": "a calculated one, made by putting other elements into a structure from the Materials Project or the Crystallography Open Database and relaxing it with the learned potential PET-OMat"}, "values": {"host_band_gap_eV": 2.29, "stable_charges": [0, -2], "further_charges_may_be_stable": true, "transition_levels": [{"charges": "0/-2", "above_valence_band_eV": 0.32, "below_conduction_band_eV": 1.97}], "formation_energy_with_fermi_level_at_valence_band_top_eV": {"+2": 2.24, "+1": 1.98, "0": 1.96, "-2": 2.59}, "formation_energy_with_fermi_level_in_mid_gap_eV": 0.3, "growth_for_these_energies": {"favours_the_defect": "most", "chemical_potentials_from_elements_at_0_K_eV": {"Sr": -4.93}, "in_equilibrium_with": ["solid Ag₂S from the Materials Project", "solid SrY₂S₄ from the Materials Project", "solid AgS₂ (structure by analogy)"]}, "opposite_growth": {"chemical_potentials_from_elements_at_0_K_eV": {"Sr": -4.53}, "in_equilibrium_with": ["elemental Ag", "solid SrS from the Materials Project", "solid SrY₂S₄ from the Materials Project"], "adds_to_formation_energy_eV": 0.4}}, "ground_state": {"method": "r²SCAN", "program": "our DFT code", "energy_above_hull_meV_per_atom": 0, "magnetic_order": "none"}, "notes_on_the_results": {"notes": ["Aligned by the mean electrostatic potential, HSE06's valence-band top lies 0.48 eV below r²SCAN's, and its conduction-band bottom 0.14 eV above r²SCAN's, whose gap is 1.67 eV with the supercell's settings. Unless it is said below, a deep level stays put while those edges move, so its depth changes by that edge's shift.", "The level (0/−2) takes more than one electron at once, but there the charge −1 lies 0.08 eV higher by a hydrogen-like estimate, so near that a negative U isn't shown. No positive state was found to be stable in the gap (though the crossing (+1/0) lies only 0.03 eV inside the valence band).", "At a charge of −2, its 7 nearest S (at first 3.01 to 3.13 Å away) move about 0.1 Å outwards. At a charge of 0, one S atom nearby moves 1.0 Å towards the site, and then has 1 S at 2.16 Å and 2 Ag at 2.41 to 2.63 Å, while one other S atom moves 1.0 Å towards the site.", "At a charge of +2 at least one starting structure didn't settle, or rearranged the whole cell, and is left out. At a charge of 0 or above, the vacancy's holes can bond the anions around it in many ways. So further starting structures brought those anions together, or moved one towards the empty site. The most promising new structures, if any, were also relaxed in r²SCAN, and count where it finds them clearly lower. A still lower one isn't ruled out.", "With the Fermi level less than 0.99 eV below the conduction-band bottom its energy is below zero, so it would form until it had pushed the Fermi level back.", "At a charge of +2 and +1, where it isn't stable, the last carriers may be the band's own, which only so small a cell holds near the defect. Only the nearest neighbours are listed, so longer bonds may be left out."], "on_the_method": {"known_error": "This sort of defect wasn't checked systematically, but donors' levels deeper than 0.1 eV were 0.4 eV from measured ones on average, and anion vacancies' 0.6 eV; formation energies were 0.5 eV off for Schottky and Frenkel pairs, nearly all in halides, and a like calculation of neutral oxygen vacancies was 0.8 eV off."}}, "run_times": {"this_property": ["Our DFT code, r²SCAN single point (14 atoms, 36 k-points): 16 s on 4 vCPUs (Intel Xeon Platinum 8488C).", "Our DFT code, HSE06 single point with band energies (14 atoms, 36 k-points, bands at 2 k-points): 69 s on 16 vCPUs (AMD EPYC).", "Our DFT code, r²SCAN single point with band energies (14 atoms, 96 k-points, bands at 4 k-points): 42 s on 4 vCPUs (Intel Xeon).", "Our DFT code, r²SCAN DFPT Γ-point phonons, permittivity and Born charges with their ground state (14 atoms, 60 k-points, further k-points of its own for the field's response): 82 s on 16 vCPUs (AMD EPYC).", "pydefect, finite-size charge corrections, 20 runs: 1 to 3 s each on 4 vCPUs (AMD EPYC), summing to 38 s.", "Its runs, timed or not, include those on the perfect crystal, and any on an element, but not those behind its hull of competing phases."]}}